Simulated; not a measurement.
{"formula": "Ba2NiP2", "space_group": "C2/m", "property": "relaxed structure and formation energy", "method": {"name": "r²SCAN+rVV10", "program": "dft", "known_error": "On compounds with a large volume per atom in our tests, it missed measured formation enthalpies by 0.06 eV per atom and volumes by 1.7% on average. Its competing phases and elements may have used any of our builds. Put on one zero, their energies agreed within 0.13 meV per atom in nine of ten, but about one magnetic run in fifty ended in another state."}, "notes": ["The hull is built from a list of measured and predicted phases of these elements, in the same method. Most of those were relaxed by a learned potential and then loosely by DFT, which in a few left the potential's cell as it was.", "In our tests the cohesive energies of 22 transition metals missed by 0.4 eV per atom on average, and a compound carries its elements' errors in proportion.", "The states at the Fermi level are averaged over about 0.1 eV.", "A label such as Ba1 counts that element's sites, in the structure's order.", "The formation energy is relative to bcc Ba, ferromagnetic fcc Ni and black P (measured enthalpies usually start from red P or else from white P, which lies higher).", "Our list of phases has no other structure of this formula, so none was compared."], "values": {"formation_energy_eV_per_atom": -0.994, "energy_above_hull_meV_per_atom": 119, "cohesive_energy_eV_per_atom": 4.29, "band_gap_eV": 0.0, "states_at_fermi_level_per_eV_per_atom": 0.58, "unenhanced_sommerfeld_coefficient_mJ_per_K2_per_mol_of_atoms": 1.36, "density_g_per_cm3": 5.27, "volume_Å3_per_atom": 24.92, "magnetic_order": "none", "dimensions_of_bonding": 3, "is_polar": false, "nearest_neighbours_Å": {"Ni–P": 2.23, "Ba–P": 3.2}, "neighbours": {"Ba1": "6 P at 3.28 to 3.42 Å, 2 Ni at 3.35 Å and 1 Ba at 3.39 Å [distorted BaP₆ trigonal prism]", "Ba2": "7 P at 3.20 to 3.37 Å and 4 Ni (1 at 3.27, 1 at 3.32 and 2 at 3.33 Å)", "Ni": "3 P (1 at 2.23 and 2 at 2.29 Å) [NiP₃ trigonal plane]", "P1": "2 Ni at 2.29 Å, 1 P at 2.35 Å and 6 Ba at 3.31 to 3.37 Å", "P2": "1 Ni at 2.23 Å and 7 Ba at 3.20 to 3.42 Å"}, "lowest_mixture_of_other_formulas": [{"formula": "BaNiP", "space_group": "Cmce", "share_of_atoms": 0.6, "formation_energy_eV_per_atom": -1.026, "structure_is_by_analogy": true}, {"formula": "Ba5P4", "space_group": "Cmce", "share_of_atoms": 0.225, "formation_energy_eV_per_atom": -1.291, "structure_is_from": "the Materials Project"}, {"formula": "Ba3P4", "space_group": "Fdd2", "share_of_atoms": 0.175, "formation_energy_eV_per_atom": -1.186, "structure_is_from": "the Materials Project"}], "energy_above_that_mixture_meV_per_atom": 119}, "structure": {"cell": {"a": 11.734, "b": 4.023, "c": 10.999, "beta": 106.26}, "sites": [["Ba", "4i", 0.0897, 0, 0.4033], ["Ba", "4i", 0.3008, 0, 0.8636], ["Ni", "4i", 0.4325, 0, 0.1733], ["P", "4i", 0.0337, 0, 0.9091], ["P", "4i", 0.3595, 0, 0.3403]], "relaxed_in": "r²SCAN+rVV10", "before_relaxation": {"source": "a guess, made by putting other elements into a known structure and scaling its cell", "space_group": "C2/m", "cell": {"a": 11.733, "b": 4.142, "c": 11.274, "beta": 108.75}, "sites": [["Ba", "4i", 0.0834, 0, 0.3981], ["Ba", "4i", 0.3047, 0, 0.8626], ["Ni", "4i", 0.4291, 0, 0.184], ["P", "4i", 0.0438, 0, 0.9117], ["P", "4i", 0.3465, 0, 0.3517]]}}, "notes_on_the_results": {"notes": ["DFT reaches this structure both by itself and after a learned potential has taken the relaxation's first steps. No distortion of lower symmetry was looked for, except any that an order of spins or orbitals brings, so the crystal may be unstable against one.", "Through its 6 P, Ba1 shares faces with 2 Ba, edges with 9 Ba and 2 Ni, and corners with 10 Ba (Ba–P–Ba 135 to 153°) and 3 Ni. Through its 7 P, Ba2 shares faces with 4 Ba, edges with 7 Ba and 4 Ni, and corners with 10 Ba and 4 Ni. Through its 3 P, Ni shares edges with 6 Ba, and corners with 7 Ba and 2 Ni (Ni–P–Ni 123°).", "Weak moments appear on a coarse mesh of k-points, but not on the finest."]}, "run_times": {"relaxation_and_ground_state": ["The learned potential PET-OMat, first guess at the structure, which DFT may not use (10 atoms): 12 s on 4 vCPUs (AMD EPYC).", "r²SCAN+rVV10 single point, 3 runs (10 atoms): from 16 s (36 k-points, spin-polarised) to 17 s (150 k-points, light settings) on 4 vCPUs (AMD EPYC), summing to 49 s.", "r²SCAN+rVV10 single point, 13 runs (spin-polarised): from 10 s (10 atoms, 150 k-points, light settings) to 36 s (20 atoms, 90 k-points, light settings) on 16 vCPUs (AMD EPYC), summing to 4.2 min.", "r²SCAN+rVV10 relaxation, 3 runs (10 atoms, spin-polarised): from 18 s (80 k-points, 5 steps) to 30 s (160 k-points, 6 steps) on 16 vCPUs (AMD EPYC), summing to 66 s.", "r²SCAN+rVV10 single point with band energies (10 atoms, 180 k-points, bands at 282 k-points): 19 s on 16 vCPUs (AMD EPYC).", "Together these used 95 vCPU-minutes."]}}